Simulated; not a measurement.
{"formula": "Ba2CuAg3Sb4", "space_group": "P-4m2", "property": "optical response and colour of a metal", "method": {"name": "r²SCAN+rVV10", "program": "dft", "known_error": "In our tests on 21 metals, its reflectance near 633 nm missed the measured one by 4 percentage points in the median, but by 19 to 28 in copper, TiN and AuAl₂, and in an earlier test by 38 in VN."}, "notes": ["The spectrum is that of independent particles, without local fields or spin–orbit coupling. The free electrons' damping isn't calculated, but taken as 0.1 eV. The transitions between bands are smeared by 0.1 eV, and their lifetimes, which would smooth peaks and dips, are left out.", "A reflectance is a flat surface's at normal incidence, and the colour is that of its mirror reflection in daylight. They and ε are means over polarisations. The film is free-standing and has that mean ε, and the sunlight is AM1.5G. The sphere is far smaller than the wavelength, and a value for a range is a mean over photon energy. The dip is the lowest clear local minimum from 390 to 750 nm, and its place is only rough.", "r²SCAN+rVV10 puts the filled d bands of Ag too high, so any transitions from them begin too low, in a true metal by some tenths of an eV.", "The lowest plasmon is taken as the first energy at which ε₁ rises through zero with an ε₂ under 2, or under 5 if that zero is sharp. The strongest peak of energy loss can lie far higher."], "structure": {"cell": {"a": 4.771, "c": 11.436}, "sites": [["Ba", "2g", 0, 0.5, 0.2379], ["Cu", "1a", 0, 0, 0], ["Ag", "1b", 0.5, 0.5, 0], ["Ag", "2g", 0, 0.5, 0.6381], ["Sb", "1c", 0.5, 0.5, 0.5], ["Sb", "1d", 0, 0, 0.5], ["Sb", "2g", 0, 0.5, 0.8766]], "relaxed_in": "r²SCAN+rVV10", "starting_structure": "a calculated one from the Alexandria database"}, "values": {"unscreened_plasma_energy_of_free_electrons_eV": 4.37, "least_unscreened_plasma_energy_over_polarisations_eV": 2.05, "polarisation_of_plasmon_and_onset": "across c", "lowest_plasmon_eV": 1.67, "interband_onset_eV": null, "width_of_clear_window_above_plasmon_eV": 0.0, "reflectance_percent": {"450 nm": 48, "550 nm": 41, "633 nm": 37, "650 nm": 35}, "permittivity_at_633_nm": {"ε1": 11, "ε2": 9.8}, "dip_in_reflectance": {"wavelength_nm": 710, "reflectance_percent": 28}, "interband_ε2": {"0.5 eV": 27, "0.75 eV": 18, "1 eV": 7.9, "1.25 eV": 4.5, "1.5 eV": 3.3, "2 eV": 10, "3 eV": 14, "5 eV": 7.6}, "colour_CIELAB": {"L*": 70, "a*": -1, "b*": -7, "C*": 7}, "sunlight_absorbed_by_an_opaque_piece_percent": 50, "daylight_through_a_10_nm_film_percent": 31, "width_of_hyperbolic_range_eV": 0.53, "absorption_of_a_small_sphere_in_water_um2_per_um3": {"400 to 700 nm": 13, "700 to 1350 nm": 11}, "mean_interband_ε2_from_800_to_2500_nm": 11}, "ground_state": {"method": "r²SCAN+rVV10", "program": "dft", "energy_above_hull_meV_per_atom": 40, "magnetic_order": "none"}, "notes_on_the_results": {"notes": ["The free electrons' plasma energy is 4.37 eV (5.2 across c and 2.1 along c). The plasmon is given for light polarised across c, where the crystal conducts best. With the transitions between bands, the lowest plasmon lies at 1.67 eV, where that polarisation's ε₁ rises through zero and ε₂, with the free electrons' part, is 4.2. With such a loss a zero counts only if its width is under a fifth of its energy, and this one's width is 0.30 eV, which depends on the assumed damping. By axis, the lowest plasmons are: 1.67 eV across c and none under 8 eV (a zero at 0.83 eV is too damped) along c.", "Up to 8 eV, the mean ε₂ of the transitions between bands has a local peak of 17 at 2.7 eV. For light polarised across c, the ε₂ of the transitions between bands is already over 1 at 0.3 eV, the lowest energy that is looked at, so no onset is given. It is over 1 at the plasmon, so no clear window, in which it would stay under 1, opens there.", "At 633 nm, by axis, ε is 5.9 + 8.1i across c and 22 + 13i along c. Depending on the polarisation, it reflects 32% across c and 46% along c, a contrast of 14 points.", "Between 0.5 and 5 eV, a small sphere of it in water absorbs with its most prominent peak at 1.56 eV, where its cross-section for each volume is 25 μm² per μm³ and ε is −3.1 + 4.5i for the polarisation that absorbs most. By 5 eV that cross-section has risen further, to 68. The sphere's plasmon needs ε₁ near −3.5 and a small ε₂.", "From 0.97 eV to 1.50 eV the crystal is hyperbolic: ε₁ is negative for one polarisation and positive for another, and in both larger in size than ε₂. The loss matters least at 1.09 eV, where ε is −22 + 10i across c and 6.4 + 2.9i along c. Its lower end is set by the positive ε₁, and just beyond it ε is 3.5 + 3.8i along c. Its upper end is set by the negative ε₁, and just beyond it ε is −4.6 + 4.7i across c."]}, "run_times": {"this_property": ["r²SCAN+rVV10 single point with independent-particle optics (10 atoms, 256 k-points, 128-point k-mesh for the optics, 162 bands, k·p interpolation between the k-points): 2.2 min on 4 vCPUs (AMD EPYC)."]}}